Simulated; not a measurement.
{"formula": "C13H10CrO5S", "space_group": "P-1", "property": "band gap", "method": {"name": "HSE06, without phonons or spin–orbit coupling, but for the values that name the coupling", "program": "dft", "known_error": ""}, "notes": ["Coordinates of k are in the reciprocal axes of the conventional cell."], "values": {"band_gap_eV": 2.69, "gap_type": "indirect, but nearly direct", "valence_top_at": "zone-boundary point k = (0.5, 0.5, 0.5)", "conduction_bottom_at": "zone-boundary point k = (0, 0.5, 0.5)", "least_direct_gap_eV": 2.7, "least_direct_gap_at": "zone-boundary point k = (0, 0.5, 0.5)", "band_gap_with_spin_orbit_eV": 2.69}, "structure": {"cell": {"a": 7.325, "b": 9.429, "c": 10.589, "alpha": 70.89, "beta": 73.57, "gamma": 77.42}, "sites": [["Cr", "2i", 0.1668, 0.2994, 0.2375], ["H", "2i", 0.0277, 0.0759, 0.0723], ["H", "2i", 0.0895, 0.1941, 0.6734], ["H", "2i", 0.174, 0.8964, 0.1066], ["H", "2i", 0.2418, 0.9435, 0.6402], ["H", "2i", 0.2826, 0.0668, 0.018], ["H", "2i", 0.2655, 0.3446, 0.7386], ["H", "2i", 0.3111, 0.4305, 0.4337], ["H", "2i", 0.3986, 0.7516, 0.2363], ["H", "2i", 0.4816, 0.4873, 0.2742], ["H", "2i", 0.4413, 0.5805, 0.5677], ["C", "2i", 0.0038, 0.6943, 0.5945], ["C", "2i", 0.0402, 0.659, 0.8444], ["C", "2i", 0.1582, 0.4999, 0.218], ["C", "2i", 0.1641, 0.0163, 0.0968], ["C", "2i", 0.2341, 0.1502, 0.6868], ["C", "2i", 0.3189, 0.0098, 0.6685], ["C", "2i", 0.334, 0.2354, 0.7231], ["C", "2i", 0.3452, 0.3298, 0.0674], ["C", "2i", 0.4021, 0.2039, 0.3161], ["C", "2i", 0.3974, 0.961, 0.2765], ["C", "2i", 0.459, 0.4099, 0.3775], ["C", "2i", 0.4792, 0.8185, 0.2611], ["C", "2i", 0.4957, 0.0499, 0.3103], ["O", "2i", 0.1123, 0.6716, 0.4976], ["O", "2i", 0.1383, 0.6291, 0.2057], ["O", "2i", 0.1686, 0.6371, 0.8945], ["O", "2i", 0.4586, 0.354, 0.9654], ["O", "2i", 0.5049, 0.2573, 0.3689], ["S", "2i", 0.1613, 0.0403, 0.2602]], "relaxed_in": "r²SCAN+rVV10", "starting_structure": "a measured one from the Crystallography Open Database"}, "ground_state": {"method": "r²SCAN+rVV10", "program": "dft", "energy_above_hull_meV_per_atom": 351, "band_gap_eV": 1.84, "magnetic_order": "none"}, "notes_on_the_results": {"notes": ["Spin–orbit coupling doesn't change the gap in r²SCAN on this structure, and so is taken not to change HSE06's.", "The remaining notes are on the crystal's structure and ground state.", "Its volume ends 9% smaller than in the measured structure from which it began. The calculation leaves out thermal and zero-point expansion."]}, "run_times": {"this_property": ["HSE06 single point with band energies (60 atoms, 18 k-points, bands at 7 k-points): 31 s on 32 vCPUs (AMD EPYC).", "r²SCAN single point, 2 runs (60 atoms): 10 s (18 k-points) and 22 s (72 k-points) on 16 vCPUs (AMD EPYC).", "r²SCAN single point with band energies, 2 runs (60 atoms, 18 k-points): 21 s (bands at 77 k-points) and 34 s (bands at 51 k-points) on 16 vCPUs.", "r²SCAN+SOC single point with band energies (60 atoms, 18 k-points, with a search for the band edges over many further k-points): 50 s on 16 vCPUs (Intel Xeon).", "Together these used 53 vCPU-minutes.", "Of these, the runs added for a study of the band edges with spin–orbit coupling (methods run: r²SCAN, r²SCAN+SOC) used 37 vCPU-minutes.", "A calculation may also rest on runs that weren't added for it."]}}